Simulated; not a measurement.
{"formula": "Tc", "space_group": "P6_3/mmc", "property": "the elastic constants, and the bulk, shear and Young's moduli, in HSE06", "method": {"name": "small strains in HSE06, starting from the crystal as relaxed in HSE06", "program": "dft", "run_in": "HSE06", "as_run": ["The DFT code strained the relaxed crystal in HSE06. Its stresses are corrected for a coarse k-mesh by runs of r²SCAN. r²SCAN has next to no gap there, so that correction is rough."], "in_general": "The crystal is relaxed in HSE06, with D3 dispersion if its ground state is in HSE06+D3 or has layers, chains or molecules, and strained slightly along each independent direction, in its magnetic order. Each cell's atoms are relaxed on a coarse k-mesh, and r²SCAN's change of stress on a fine one corrects for that, except in magnetic, correlated or nearly gapless insulators. The moduli are Hill's means at 0 K. The DFT code relaxes the crystal and each strained cell's atoms, and gives the stresses. Our own scripts combine them and fit the constants."}, "caution": "Some of these results are doubtful; see the notes after them.", "values": {"bulk_modulus_in_HSE06_in_GPa": 343, "shear_modulus_in_HSE06_in_GPa": 132, "Young's_modulus_in_HSE06_in_GPa": 350}, "structure": {"cell": {"a": 2.719, "c": 4.347}, "sites": [["Tc", "2c", "1/3", "2/3", 0.25]], "relaxed_in": "HSE06", "starting_structure": "a measured one from the Crystallography Open Database"}, "notes_on_the_results": {"notes": ["The DFT code strained the relaxed crystal in HSE06. Its stresses are corrected for a coarse k-mesh by runs of r²SCAN. r²SCAN has next to no gap there, so that correction is rough.", "Elastic constants in GPa (atoms relaxed under strains of about 2%, x along a and y in the plane of a and b): C₁₁ = 552, C₁₂ = 269, C₁₃ = 205, C₃₃ = 624, C₄₄ = 96.9.", "A polycrystal, by Hill's mean: bulk modulus 343 GPa, shear modulus 132 GPa, Young's modulus 350 GPa, Poisson's ratio 0.33.", "A strain moves atoms by up to 0.07 Å, so a constant may depend on the strain's size.", "With 2,560 k-points on the coarse mesh in place of 1,764, the bulk and shear moduli are 343 and 133 GPa, and single strains' stiffnesses move by up to 2%.", "Held at the hybrid's lattice and not its own, and with its atoms relaxed, r²SCAN gives a bulk modulus of 349 GPa and a shear modulus of 142 GPa."], "on_the_method": {"caveats": ["With 2,560 k-points on the coarse mesh in place of 1,764, the bulk and shear moduli are 343 and 133 GPa, and single strains' stiffnesses move by up to 2%."]}}, "run_times": {"this_calculation": ["r²SCAN relaxation in a fixed cell for the elastic constants, 5 runs (2 atoms, 17,100 k-points): from 4 s (1 step) to 1.7 min (10 steps) on 16 vCPUs, summing to 3.4 min.", "HSE06 relaxation in a fixed cell for the elastic constants, 4 runs (2 atoms, 1,764 k-points): from 34 s (1 step) to 8.2 min (8 steps) on 16 vCPUs, summing to 16 min.", "r²SCAN single point for the elastic constants, 10 runs (2 atoms): from 2 s (1,764 k-points) to 8 s (2,560 k-points) on 4 vCPUs, summing to 42 s.", "r²SCAN single point for the elastic constants, 2 runs (2 atoms, 17,100 k-points): 8 to 20 s each on 16 vCPUs (AMD EPYC).", "HSE06 single point for the elastic constants, 4 runs (2 atoms, 2,560 k-points): 61 s to 4.8 min each on 16 vCPUs, summing to 11 min.", "Together these used 8.3 vCPU-hours."]}}